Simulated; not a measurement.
{"formula": "CsNaZn2P2", "space_group": "P-3m1", "property": "effective masses", "method": {"name": "r²SCAN without spin–orbit coupling or phonons, as the bare bands' conductivity masses, averaged over each edge's carriers at 300 K", "program": "The DFT code and BoltzTraP2 26.3.1", "known_error": "In our tests against HSE06 with spin–orbit coupling, r²SCAN's mean masses were 8% off for the electrons of 12 semiconductors and 13% off for the holes of nine, which were mostly too light."}, "notes": ["A carrier's mass is the harmonic mean over directions.", "The distance to the next band is the least at one k-point, among the states within 0.1 eV of the edge.", "Spin–orbit coupling splits a degenerate valence top, and can make the holes' density-of-states mass lighter."], "structure": {"cell": {"a": 4.053, "c": 10.091}, "sites": [["Cs", "1a", 0, 0, 0], ["Na", "1b", 0, 0, 0.5], ["Zn", "2d", "1/3", "2/3", 0.2945], ["P", "2d", "1/3", "2/3", 0.7117]], "relaxed_in": "r²SCAN", "starting_structure": "a calculated one from the Open Quantum Materials Database"}, "values": {"electron_mass_mₑ": 0.48, "electron_masses_by_direction_mₑ": {"in the ab plane": 0.39, "along c": 0.9}, "electron_density_of_states_mass_mₑ": 1.1, "effective_density_of_conduction_states_at_300_K_per_cm3": 2.9e+19, "conduction_bottom_at": "M", "distance_to_the_next_conduction_band_eV": 1.2, "hole_mass_mₑ": 0.47, "hole_masses_by_direction_mₑ": {"in the ab plane": 0.31, "along c": 12}, "hole_density_of_states_mass_mₑ": 1.3, "effective_density_of_valence_states_at_300_K_per_cm3": 3.8e+19, "valence_top_at": "Γ", "distance_to_the_next_valence_band_eV": 0.0}, "ground_state": {"method": "r²SCAN", "program": "dft", "energy_above_hull_meV_per_atom": 0, "magnetic_order": "none"}, "notes_on_the_results": {"notes": ["Two bands meet at the valence top, to within 5 meV.", "The remaining notes are on the crystal's structure and ground state.", "At its size, the gap in r²SCAN is typically 20 to 40% too narrow, by our tests, and can be under half the real one."]}, "run_times": {"this_property": ["r²SCAN single point with band energies, 4 runs (6 atoms, 192 k-points): from 8 s (bands at 161 k-points) to 21 s (bands at 196 k-points) on 4 vCPUs (Intel Xeon), summing to 52 s.", "r²SCAN single point with band energies, 2 runs (6 atoms, 192 k-points, bands at 320 k-points): 6 to 9 s each on 16 vCPUs (Intel Xeon).", "BoltzTraP2, band interpolation and Boltzmann transport (6 atoms, 5 bands, 616 irreducible k-points): 33 s on 4 vCPUs (Intel Xeon).", "Together these used 9.7 vCPU-minutes."]}}